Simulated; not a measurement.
{"formula": "CsMnBr3", "space_group": "R-3m", "property": "magnetic ground state among collinear orders", "method": {"name": "r²SCAN+U+rVV10 (U = 1.7 eV on Mn)", "program": "dft", "known_error": "On oxides and halides with a U in our tests, it told rightly whether a magnet has a net moment or is an antiferromagnet in 158 of 184, missed measured ordered moments by 0.3 μB on average, and gave an order to 10 of 11 that really have none. Its competing phases and elements may have used any of our builds. Put on one zero, their energies agreed within 0.13 meV per atom in nine of ten, but about one magnetic run in fifty ended in another state."}, "notes": ["The moments are spins alone, and a site's is that within a sphere whose radius is about 0.4 of its atom's shortest bond.", "A label such as Mn1 counts that element's sites, in the structure's order.", "In our tests on five chlorides and bromides, the gap in r²SCAN with a U was up to 1.5 eV too narrow."], "caution": "Some of these results are doubtful; see the notes after them.", "values": {"magnetic_order": "antiferromagnetic", "kind_of_order_is_decided_in_this_method": true, "net_moment_μB_per_formula_unit": 0.0, "site_moments_μB": {"Mn1": [4.54, -4.54], "Mn2": [4.52, -4.52]}, "list_of_orders": [{"order": "the ground state's order (spins opposed in all of the Mn1–Mn2 pairs at 3.26 Å and all of the Mn2–Mn2 pairs at 5.34 Å)", "energy_meV_per_magnetic_atom": -26}, {"order": "spins opposed in all of the Mn1–Mn2 pairs at 3.26 Å and 2/3 of the Mn2–Mn2 pairs at 5.34 Å", "energy_meV_per_magnetic_atom": -23}, {"order": "spins opposed in all of the Mn1–Mn2 pairs at 3.26 Å and 1/3 of the Mn2–Mn2 pairs at 5.34 Å", "energy_meV_per_magnetic_atom": -19.0}, {"order": "parallel spins", "energy_meV_per_magnetic_atom": 0}]}, "structure": {"cell": {"a": 7.599, "c": 28.698}, "sites": [["Cs", "3a", 0, 0, 0], ["Cs", "6c", 0, 0, 0.2217], ["Mn", "3b", 0, 0, 0.5], ["Mn", "6c", 0, 0, 0.3863], ["Br", "9e", 0.5, 0, 0], ["Br", "18h", 0.1628, 0.8372, 0.5565]], "relaxed_in": "r²SCAN+U+rVV10 (U = 1.7 eV on Mn)", "starting_structure": "a calculated one from the Open Quantum Materials Database"}, "ground_state": {"method": "r²SCAN+U+rVV10", "program": "dft", "energy_above_hull_meV_per_atom": 6}, "notes_on_the_results": {"notes": ["By their coarse meshes of k-points, the list's energies can be several meV off.", "The crystal lies 6 meV per atom above another structure of this formula, a measured one (COD 1532232) in space group P6_3/mmc.", "Spins are opposed in all of the Mn1–Mn2 pairs at 3.26 Å. The spins form alternating (001) layers, 3.0 to 3.3 Å apart. The pairs that Br bridges at over 140° are Mn–Br–Mn at 5.34 Å (180°), all opposed.", "This is the lowest state found from ten collinear starts. The list's distances and energies, per Mn, are from rougher runs with fewer k-points, on the structure relaxed from parallel spins. With the full k-points, and relaxed only where that promised a gain, this state lies 25 meV per Mn below parallel spins. Relaxing this order promised next to no gain, so its structure is the one to which the parallel start relaxed. The list leaves out further states, from −18.9 up."]}}